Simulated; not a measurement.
{"formula": "RbUOsO6", "space_group": "Imma", "property": "altermagnetism and spin splitting", "method": {"name": "r²SCAN", "program": "dft", "known_error": "Its classing of a given order agreed with a second analysis for all 137 antiferromagnets in our tests, and r²SCAN overstated the largest splitting by 40% in the one metal that we set against photoemission (Yang et al., arXiv:2405.12575)."}, "notes": ["These values belong to the calculated collinear order, which may well not be the real one, and another order would have others.", "The remaining notes are on the crystal's structure and ground state.", "The ground state's two gaps alone don't show whether spin–orbit coupling has inverted the bands.", "With spin–orbit coupling a gap in r²SCAN is usually too narrow, unless the bands are inverted, so it needn't be nearer the real one than the gap without.", "The magnetic orders were compared without spin–orbit coupling, which is strong on Os, and can change which is lowest.", "r²SCAN can choose the wrong magnetic order, or give one to a crystal that really has none."], "caution": "Some of these results are doubtful; see the notes after them.", "values": {"is_altermagnet": true, "largest_spin_moment_within_a_sphere_μB": 0.99, "wave_type": "d", "mean_splitting_in_the_top_1_eV_of_filled_states_eV": 0.039, "mean_splitting_in_the_bottom_1_eV_of_empty_states_eV": 0.046, "largest_splitting_in_those_filled_states_eV": 0.277, "is_clearly_below_other_sorts_of_order": false, "best_other_order_less_best_altermagnet_meV_per_magnetic_atom": 0.5}, "structure": {"cell": {"a": 7.28, "b": 7.826, "c": 10.552}, "sites": [["Rb", "4e", 0, 0.25, 0.595], ["U", "4a", 0, 0, 0], ["Os", "4c", 0.25, 0.25, 0.25], ["O", "4e", 0, 0.25, 0.2934], ["O", "4e", 0, 0.25, 0.9225], ["O", "16j", 0.2063, 0.0736, 0.1229]], "relaxed_in": "r²SCAN", "starting_structure": "a calculated one from the Alexandria database"}, "ground_state": {"method": "r²SCAN", "program": "dft", "energy_above_hull_meV_per_atom": 8, "magnetic_order": "antiferromagnetic"}, "notes_on_the_results": {"notes": ["In the calculated order, spins are opposed in all of the Os–Os pairs at 3.64 Å. The real crystal's pattern can be another.", "It is an altermagnet, of d-wave type. No translation or inversion takes one spin's atoms to the other's, but a twofold rotation does. So the two spins' bands are split, with a sign that changes across two surfaces through Γ. Of the orders that were searched, the best that isn't an altermagnet lies within 1 meV per Os of it, which is too close to rank. That compares the best order of each sort on the structure and k-points of the search's rougher runs, and so leaves out what each gains by relaxing. An order that alternates from cell to cell is no altermagnet. For each of the 4 distinct ways to double the cell, the one that is most like this order was also run, with no atom moved from this order's own relaxed structure. The lowest of those, which alternates across the (011) planes, lies within 1 meV per Os of it, which is too close to rank. The energy that is given for the best other order counts the lowest of the doubled cells too.", "The splittings leave out spin–orbit coupling, and are between each band and the same band of the other spin at its k-point. A mean splitting is over a mesh of 251 k-points that is skewed to keep off the planes where symmetry allows no splitting. The largest splitting found in the top 1 eV of the filled states is 0.28 eV, between −0.64 and −0.36 eV from the valence top, at the zone-boundary point k = (0.5, 0, 0.5). Bands are paired in order of energy, which understates a splitting where they cross. Here k is in the reciprocal axes of the conventional cell. Spin–orbit coupling can quench or turn the moments of Os, so the real order is unsure.", "The remaining notes are on the crystal's structure and ground state.", "Without a U, the gap in r²SCAN of a compound with moments on an open d shell can be several times too narrow."]}, "run_times": {"this_property": ["r²SCAN single point with band energies (18 atoms, 5×5×5 k-mesh, bands at 125 k-points, spin-polarised): 17 s on 16 vCPUs (AMD EPYC).", "r²SCAN single point, 5 runs (spin-polarised): from 14 s (18 atoms, 4×4×4 k-mesh) to 50 s (36 atoms, 32 k-points) on 16 vCPUs, summing to 2.5 min.", "Together these used 44 vCPU-minutes."]}}